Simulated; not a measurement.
{"formula": "Nd2Zn17", "space_group": "R-3m", "property": "relaxed structure and formation energy", "method": {"name": "r²SCAN", "program": "our DFT code", "known_error": "On compounds of trivalent lanthanides with 4f in the core in our tests, it missed measured volumes by 1.5% and five formation enthalpies by 0.1 eV per atom on average. Its competing phases and elements may have used one too. Put on one zero, their energies agreed within 0.13 meV per atom in nine of ten, but about one magnetic run in fifty ended in another state."}, "notes": ["A learned potential took the relaxation's first steps, and DFT finished it. No distortion of lower symmetry was looked for, except any that an order of spins or orbitals brings, so the crystal may be unstable against one.", "The hull is built from a list of measured and predicted phases of these elements, in the same method. Most of those were relaxed by a learned potential and then loosely by DFT, which in a few left the potential's cell as it was.", "The states at the Fermi level are averaged over about 0.1 eV.", "A label such as Zn1 counts that element's sites, in the structure's order.", "The formation energy is relative to double hcp Nd and hcp Zn.", "Nd is calculated as trivalent, with its 4f electrons held in the core, so their moment and levels are left out. Its PAW file is pslibrary's, regenerated with an added f projector that was set by agreement with VASP.", "Holding 4f in the core leaves false steps in formation energy from one lanthanide to the next. The energy above the hull mostly cancels these steps. A frozen 4f shell overstates the lanthanides' contraction."], "structure": {"cell": {"a": 8.937, "c": 13.08}, "sites": [["Nd", "6c", 0, 0, 0.3357], ["Zn", "6c", 0, 0, 0.0983], ["Zn", "9d", 0.5, 0, 0.5], ["Zn", "18f", 0.2918, 0, 0], ["Zn", "18h", 0.1633, 0.8367, 0.488]], "relaxed_in": "r²SCAN", "before_relaxation": {"source": "a measured one from the Crystallography Open Database", "space_group": "R-3m", "cell": {"a": 9.05, "c": 13.233}, "sites": [["Nd", "6c", 0, 0, 0.3357], ["Zn", "6c", 0, 0, 0.0994], ["Zn", "9d", 0.5, 0, 0.5], ["Zn", "18f", 0.2938, 0, 0], ["Zn", "18h", 0.1629, 0.8371, 0.4868]]}}, "values": {"formation_energy_eV_per_atom": -0.302, "energy_above_hull_meV_per_atom": 0, "band_gap_eV": 0.0, "states_at_fermi_level_per_eV_per_atom": 0.2, "unenhanced_sommerfeld_coefficient_mJ_per_K2_per_mol_of_atoms": 0.48, "density_g_per_cm3": 7.71, "volume_Å3_per_atom": 15.87, "magnetic_order_without_4f_moments": "none", "dimensions_of_bonding": 3, "is_polar": false, "nearest_neighbours_Å": {"Zn–Zn": 2.55, "Nd–Zn": 3.11}, "neighbours": {"Nd": "19 Zn at 3.11 to 3.42 Å", "Zn1": "13 Zn at 2.57 to 2.91 Å and 1 Nd at 3.11 Å", "Zn2": "10 Zn (4 at 2.56, 4 at 2.61 and 2 at 2.73 Å) and 2 Nd at 3.40 Å [icosahedron]", "Zn3": "10 Zn at 2.56 to 2.91 Å and 2 Nd at 3.18 Å [distorted icosahedron]", "Zn4": "9 Zn at 2.55 to 2.83 Å and 3 Nd (1 at 3.22, 1 at 3.34 and 1 at 3.42 Å) [distorted icosahedron]"}, "lowest_mixture_of_other_formulas": [{"formula": "Nd3Zn22", "space_group": "I4_1/amd", "share_of_atoms": 0.598, "formation_energy_eV_per_atom": -0.319, "structure_is_from": "the Materials Project"}, {"formula": "NdZn11", "space_group": "I4_1/amd", "share_of_atoms": 0.402, "formation_energy_eV_per_atom": -0.259, "structure_is_from": "the Materials Project"}], "energy_above_that_mixture_meV_per_atom": -7}, "measured": ["Measured at an unlisted temperature: a = 9.050 Å and c = 13.233 Å (Journal of the Less-Common Metals 127, 189, 1987; COD 1522902). The relaxed volume is 3.6% smaller. In the measured cell, the relaxed fractional coordinates put every atom within 0.02 Å of its measured place.", "Measured: volume 16.47 Å³/atom (diffraction)."], "notes_on_the_results": {"notes": ["Another structure of this formula, one from the Materials Project in space group P6_3/mmc, lies 2 meV per atom above the crystal, which counts as a tie, and has nearly the same volume.", "The relaxed crystal is itself among the listed phases, one from the Materials Project, and the Materials Project or the COD lists a sample in its space group.", "No lower state came from starting with parallel spins.", "Its electrons could fill whole bands, but these overlap the next by at least 0.83 eV."]}, "run_times": {"relaxation_and_ground_state": ["The learned potential PET-OMat, first guess at the structure, which DFT may not use (19 atoms): 13 s on 4 vCPUs (Intel Xeon).", "Our DFT code, r²SCAN single point, 2 runs (19 atoms): 15 s (112 k-points, light settings) and 20 s (32 k-points, spin-polarised) on 4 vCPUs (AMD EPYC).", "Our DFT code, r²SCAN single point, 3 runs (19 atoms): from 9 s (112 k-points, spin-polarised, light settings) to 13 s (400 k-points) on 16 vCPUs (AMD EPYC), summing to 34 s.", "Our DFT code, r²SCAN relaxation (19 atoms, 112 k-points, 5 steps): 16 s on 16 vCPUs (AMD EPYC).", "Our DFT code, r²SCAN single point with band energies (19 atoms, 175 k-points, bands at 98 k-points): 18 s on 16 vCPUs (AMD EPYC).", "Together these used 21 vCPU-minutes."]}}